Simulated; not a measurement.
{"formula": "Gd5In3", "space_group": "I4/mcm", "property": "orbital make-up of the electronic states", "method": {"name": "r²SCAN, with Löwdin's projections of the states", "program": "our DFT code", "known_error": "In our tests on 61 crystals, our DFT code and VASP agreed within 0.05 eV on a centre and 1 point on a share nine times in ten, but another choice of orbitals often changes a share by 10 to 60% of itself, and typically moves a centre by 0.1 eV, or by 0.3 for an early metal's d and 0.7 for a metal's p."}, "notes": ["Our DFT code projects the states on free atoms' orbitals, made orthogonal by Löwdin's method, and our own script averages over energy, so counts and shares are approximate.", "A shell's centre is the mean energy of the middle 80% of its filled states, over all its element's atoms, and its marks are the means around their 10% and 90% points. Its count includes its share of the bonds, so a formally empty shell has one too.", "r²SCAN puts Gd's filled 4f states about 3 eV too high, and its empty ones too low.", "Energies are from the Fermi level, and states are counted down to −12 eV, or −17 for Gd 5d, In 5s and In 5p. A shell may have gaps between its marks, so its centre is a mean and needn't be a level. Weight in a distant band can pull a mark far out, and the centre too.", "Densities of states are of both spins, and are converged to about 5%, except beside narrow peaks and in dips. Those at the Fermi level are averaged over about 0.1 eV, so beside a steep edge they take in its tail.", "The rest of the states lies in shells that aren't named, such as most elements' outer s, or in no orbital, as between the atoms. Most metals' empty p shells aren't projected on, so their neighbours' counts and shares take in part of that weight.", "The d shell of Gd is wide enough to take in part of the neighbours' states, so its weight in the filled states and at the Fermi level can be too high.", "These states are calculated without spin–orbit coupling, which would split Gd 4f and In 5p.", "The remaining notes are on the crystal's structure and ground state.", "r²SCAN can choose the wrong magnetic order in a metal."], "caution": "The crystal's structure or ground state is in some doubt; see the notes after the results.", "values": {"filled_shells": {"Gd 5d": {"electrons_per_atom": 2.0, "centre_eV": -1.31, "lower_mark_eV": -4.5, "upper_mark_eV": -0.2}, "Gd 4f": {"electrons_per_atom": 7.0, "centre_eV": -5.55, "lower_mark_eV": -5.6, "upper_mark_eV": -5.3}, "In 5s": {"electrons_per_atom": 1.2, "centre_eV": -5.34, "lower_mark_eV": -6.6, "upper_mark_eV": -3.0}, "In 5p": {"electrons_per_atom": 2.4, "centre_eV": -1.3, "lower_mark_eV": -3.5, "upper_mark_eV": -0.3}}, "states_at_the_fermi_level_per_eV_per_atom": 0.79, "mean_states_per_eV_per_atom_in_ranges_from_the_fermi_level": {"−1.5 to 0 eV": 1.04, "−0.3 to 0 eV": 1.03, "0 to 0.3 eV": 0.71, "0 to 1.5 eV": 1.24}, "shares_at_the_fermi_level_percent": {"Gd 5d": 66, "In 5p": 26, "Gd 4f": 2, "In 5s": 1, "the rest": 5}, "states_at_the_fermi_level_per_eV_per_atom_of_its_element": {"Gd 5d": 0.84, "Gd 4f": 0.03, "In 5s": 0.023, "In 5p": 0.54}}, "structure": {"cell": {"a": 12.37, "c": 6.105}, "sites": [["Gd", "4b", 0, 0.5, 0.25], ["Gd", "16k", 0.0822, 0.219, 0], ["In", "4a", 0, 0, 0.25], ["In", "8h", 0.1617, 0.6617, 0]], "relaxed_in": "r²SCAN", "starting_structure": "a calculated one from the Open Quantum Materials Database"}, "ground_state": {"method": "r²SCAN", "program": "our DFT code", "energy_above_hull_meV_per_atom": 9, "magnetic_order": "antiferromagnetic"}, "notes_on_the_results": {"notes": ["Within 1.5 eV of the Fermi level the density of states, per eV and atom and averaged over about 0.1 eV, is highest (8.87) at the upper end of that range. Within 1.5 eV of the Fermi level it is lowest (0.53) at +0.85 eV.", "The remaining notes are on the crystal's structure and ground state.", "In its magnetic order, a distortion strains the crystal by up to 0.2% and shifts atoms by up to 0.01 Å, which is averaged out in the structure that is given."]}, "run_times": {"this_property": ["Our DFT code, r²SCAN single point with density of states (32 atoms, 108 k-points, 576-point k-mesh for the density of states, spin-polarised): 20 min on 16 vCPUs (AMD EPYC)."]}}